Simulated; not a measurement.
{"formula": "Rb3K3Te4Se2", "space_group": "P-62m", "property": "Bader charges", "method": {"name": "r²SCAN+rVV10, with Bader's analysis of the density", "program": "our DFT code", "known_error": "In our tests on over 100 crystals, our DFT code's and VASP's mean charges of an element differed by 0.01 e in the median, and by about 0.3 e at most, in perchlorates, where our DFT code's match a calculation with all the electrons."}, "notes": ["A Bader charge is not an oxidation state: in a salt it's usually smaller, and in an alloy it also counts how the atoms share the space.", "Our own script averages the atoms' charges, and gives any maximum of the density on a bond between two like atoms of a non-metal or metalloid to those atoms.", "The values leave out spin–orbit coupling.", "The remaining notes are on the crystal's structure and ground state.", "Without spin–orbit coupling, a narrow gap in r²SCAN+rVV10 of a compound of Sb, Te, Hg or Tl can be too wide as well as too narrow.", "With spin–orbit coupling a gap in r²SCAN+rVV10 is usually too narrow, so it needn't be nearer the real one than the gap without."], "values": {"mean_charges_e": {"Rb": 0.78, "K": 0.81, "Te": -0.79, "Se": -0.8}, "mean_basin_volumes_Å3": {"Rb": 30.4, "K": 24.5, "Te": 55.5, "Se": 44.1}}, "structure": {"cell": {"a": 9.442, "c": 6.435}, "sites": [["Rb", "3f", 0.2983, 0, 0], ["K", "3g", 0.6657, 0, 0.5], ["Te", "4h", "1/3", "2/3", 0.2189], ["Se", "2e", 0, 0, 0.3134]], "relaxed_in": "r²SCAN+rVV10", "starting_structure": "a calculated one from the Open Quantum Materials Database"}, "ground_state": {"method": "r²SCAN+rVV10", "program": "our DFT code", "energy_above_hull_meV_per_atom": 38, "magnetic_order": "none"}, "notes_on_the_results": {"notes": ["The basins leave out 4% of the cell, where the density is under 0.001 electrons per bohr³."]}, "run_times": {"this_property": ["Our DFT code, r²SCAN+rVV10 single point with Bader charges (12 atoms, 96 k-points): 34 s on 4 vCPUs (Intel Xeon)."]}}